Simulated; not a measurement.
{"formula": "Ti2NbRu", "space_group": "P4/mmm", "property": "electric field gradients and quadrupole couplings", "method": {"name": "r²SCAN", "program": "dft", "known_error": "In our tests on 74 crystals, 83 quadrupole couplings of various elements lay typically 10% from the measured ones, and within 25% four times in five, though small ones can be far off."}, "notes": ["The gradients are for atoms at rest. Vzz is the tensor's principal value of largest size. A coupling is the size of eQVzz/h, for the isotope's tabulated quadrupole moment Q (Stone, IAEA, INDC(NDS)-0833, 2021)."], "caution": "Some of these results are doubtful; see the notes after them.", "values": {"sites": {"Ti": {"Vzz_1e21_V_per_m2": 0.62, "asymmetry": 0.0, "isotope": "49Ti", "quadrupole_coupling_size_MHz": 3.69, "highest_NQR_line_MHz": 0.79}, "Nb": {"Vzz_1e21_V_per_m2": -0.55, "asymmetry": 0.0, "Vzz_axis": "along c", "isotope": "93Nb", "quadrupole_coupling_size_MHz": 4.29, "highest_NQR_line_MHz": 0.716}, "Ru": {"Vzz_1e21_V_per_m2": -0.96, "asymmetry": 0.0, "isotope": "101Ru", "quadrupole_coupling_size_MHz": 10.7, "highest_NQR_line_MHz": 3.21}}}, "structure": {"cell": {"a": 3.073, "c": 6.756}, "sites": [["Ti", "2g", 0, 0, 0.2759], ["Nb", "1c", 0.5, 0.5, 0], ["Ru", "1d", 0.5, 0.5, 0.5]], "relaxed_in": "r²SCAN", "starting_structure": "a calculated one from the Alexandria database"}, "ground_state": {"method": "r²SCAN", "program": "dft", "energy_above_hull_meV_per_atom": 37, "magnetic_order": "none"}, "notes_on_the_results": {"notes": ["By Löwdin's projections, Nb's d orbitals hold 4.55 electrons, and dxy + dx²−y² − (dxz + dyz)/2 − dz² is −0.07, with z along the axis of Vzz. These counts move charge from anions to cations, so they compare only between sites with like neighbours, and to about 0.03 electron. A positive imbalance makes Vzz more positive, but uneven p orbitals, which aren't counted, often outweigh it.", "At Ti and Ru, a coarser mesh of k-points may change the gradient by up to a quarter, or by 0.04 × 10²¹ V/m² where it is small."]}, "run_times": {"this_property": ["r²SCAN single point with electric field gradients (4 atoms, 15,552 k-points): 16 s on 16 vCPUs (AMD EPYC).", "r²SCAN single point with electric field gradients (4 atoms, 6,174 k-points): 28 s on 4 vCPUs (Intel Xeon).", "r²SCAN single point (4 atoms, 3,150 k-points): 17 s on 4 vCPUs (AMD EPYC).", "Together these used 7.3 vCPU-minutes."]}}